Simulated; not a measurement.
{"formula": "CaY4S6", "space_group": "Cmcm", "property": "orbital make-up of the electronic states", "method": {"name": "r²SCAN, with Löwdin's projections of the states", "program": "our DFT code", "known_error": "In our tests on 61 crystals, our DFT code and VASP agreed within 0.05 eV on a centre and 1 point on a share nine times in ten, but another choice of orbitals often changes a share by 10 to 60% of itself, and typically moves a centre by 0.1 eV, or by 0.3 for an early metal's d and 0.7 for a metal's p."}, "notes": ["Our DFT code projects the states on free atoms' orbitals, made orthogonal by Löwdin's method, and our own script averages over energy, so counts and shares are approximate.", "A shell's centre is the mean energy of the middle 80% of its filled states, over all its element's atoms, and its marks are the means around their 10% and 90% points. Its count includes its share of the bonds, so a formally empty shell has one too.", "Energies are from the Fermi level, and states are counted down to −17 eV. A shell may have gaps between its marks, so its centre is a mean and needn't be a level. Weight in a distant band can pull a mark far out, and the centre too.", "Densities of states are of both spins, and are converged to about 5%, except beside narrow peaks and in dips. Those at the Fermi level are averaged over about 0.1 eV, so beside a steep edge they take in its tail.", "The rest of the states lies in shells that aren't named, such as most elements' outer s, or in no orbital, as between the atoms. Most metals' empty p shells aren't projected on, so their neighbours' counts and shares take in part of that weight.", "The empty d shell of Ca is projected on for the shares, and not for the counts.", "The d shells of Ca and Y are wide enough to take in part of the neighbours' states, so their weight in the filled states and at the Fermi level can be too high."], "values": {"filled_shells": {"Y 4d": {"electrons_per_atom": 2.0, "centre_eV": null, "lower_mark_eV": null, "upper_mark_eV": -0.4}, "S 3p": {"electrons_per_atom": 4.8, "centre_eV": -4.58, "lower_mark_eV": -6.0, "upper_mark_eV": -3.2}}, "states_at_the_fermi_level_per_eV_per_atom": 0.29, "mean_states_per_eV_per_atom_in_ranges_from_the_fermi_level": {"−1.5 to 0 eV": 0.12, "−0.3 to 0 eV": 0.26, "0 to 0.3 eV": 0.32, "0 to 1.5 eV": 0.41}, "shares_at_the_fermi_level_percent": {"Y 4d": 80, "S 3p": 11, "Ca 3d": 2, "the rest": 7}, "states_at_the_fermi_level_per_eV_per_atom_of_its_element": {"Ca 3d": 0.062, "Y 4d": 0.63, "S 3p": 0.058}}, "structure": {"cell": {"a": 3.888, "b": 12.903, "c": 19.998}, "sites": [["Ca", "4c", 0, 0.1565, 0.25], ["Y", "8f", 0, 0.0939, 0.6313], ["Y", "8f", 0, 0.363, 0.5414], ["S", "4a", 0, 0, 0], ["S", "4c", 0, 0.8112, 0.25], ["S", "8f", 0, 0.2717, 0.0855], ["S", "8f", 0, 0.4546, 0.6639]], "relaxed_in": "r²SCAN", "starting_structure": "a calculated one from the Alexandria database"}, "ground_state": {"method": "r²SCAN", "program": "our DFT code", "energy_above_hull_meV_per_atom": 32, "magnetic_order": "none"}, "notes_on_the_results": {"notes": ["Part of Y 4d lies far down, among the s bands, which pull its lower mark down to −12.5 eV, and can pull its centre too, which comes out at −4.81 eV, so neither is given as a value.", "Within 1.5 eV of the Fermi level the density of states, per eV and atom and averaged over about 0.1 eV, is highest (0.62) at +1.35 eV. Unaveraged, it is under 0.002, as in a gap or a very light band, from about −2.53 to −1.48 eV."]}, "run_times": {"this_property": ["Our DFT code, r²SCAN single point with density of states, 2 runs (22 atoms, 300 k-points, 1,296-point k-mesh for the density of states): 1.7 to 1.9 min each on 16 vCPUs (AMD EPYC).", "Of these, the runs added for the analysis of the shells (methods run: r²SCAN) used 28 vCPU-minutes.", "Of these, the runs added for the analysis of the Fermi level (methods run: r²SCAN) used 30 vCPU-minutes.", "A calculation may also rest on runs that weren't added for it."]}}